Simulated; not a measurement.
{"formula": "Ag2Cr2RhS6", "space_group": "C2/m", "property": "magnetic moments under pressure", "method": {"name": "r²SCAN, from cells of slightly less and more volume with the shape and atoms relaxed, at 0 K", "program": "dft", "known_error": "In our tests of r²SCAN on three strongly magnetic metals, the net moment's fall with pressure was within 12% of the measured one in two of them, but three times too small in YFe₂, and in 29 crystals whose d ln m/d ln V was 1 or more, another meta-GGA found no magnetic order in half, and typically differed by a factor of two in the rest."}, "notes": ["The remaining notes are on the crystal's structure and ground state.", "r²SCAN can give a metal moments that are too large, or that the real one lacks, and can choose the wrong order."], "caution": "The crystal's structure or ground state is in some doubt; see the notes after the results.", "structure": {"cell": {"a": 6.046, "b": 10.164, "c": 7.361, "beta": 101.45}, "sites": [["Ag", "4g", 0, 0.1587, 0], ["Cr", "4h", 0, 0.3487, 0.5], ["Rh", "2c", 0, 0, 0.5], ["S", "4i", 0.368, 0, 0.6929], ["S", "8j", 0.1239, 0.1685, 0.3249]], "relaxed_in": "r²SCAN", "starting_structure": "a calculated one from the Alexandria database"}, "values": {"log_moment_slope_with_log_volume": 0.47, "hydrostatic_bulk_modulus_GPa": 51.8}, "ground_state": {"method": "r²SCAN", "program": "dft", "energy_above_hull_meV_per_atom": 68, "magnetic_order": "ferromagnetic", "kind_of_order_is_decided_in_this_method": false}, "notes_on_the_results": {"notes": ["With 2% less and more volume (steps of 0.02 in ln V), and the shape and atoms relaxed, in the same magnetic order, the pressure changes by +0.97 and −1.10 GPa, which is a bulk modulus of 51.8 GPa. Each 1% of volume changes a by 0.32%, b by 0.34% and c by 0.70%, and the angles too.", "The integral of the spin density's size, which is 0.62 μB per atom, changes by −0.84% when squeezed and by +1.04% when stretched, so d ln m/d ln V is 0.47. The net moment doesn't change.", "The remaining notes are on the crystal's structure and ground state.", "The magnetic order is undecided, since the lowest states are too close to rank with confidence.", "The ground state's bands, in r²SCAN, touch or overlap only slightly, and that functional can close a real gap."]}, "run_times": {"this_property": ["r²SCAN relaxation in a fixed cell, 9 runs (11 atoms, 384 k-points, spin-polarised): from 36 s (3 steps) to 54 s (5 steps) on 16 vCPUs (AMD EPYC), summing to 6.8 min."]}}